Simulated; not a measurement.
{"series": "Cl_Se in monolayer WSe₂", "what_changes": "the biaxial strain", "about": "These values are gathered from the members' own records, and the series may have further members that aren't given here. A pair of members is compared in the methods that have both. The methods disagree on it if two put it in opposite orders, each by more than any stated margin, and it's otherwise too close to tell if one is within that margin. Signs are counted likewise. A percentage is null where the mean size is within the margin. Agreement between methods doesn't show that they're right.", "quantities": [{"quantity": "the neutral defect's formation energy, with every element from its own phase, in eV", "methods_and_checks": ["Plane-wave DFT, of single defects or pairs in free-standing monolayers, in cells of 72 to 252 sites at Γ, with no spin–orbit coupling. Each charge's lowest shape and spin was searched for, and charged cells are corrected to a lone defect. HSE06, r²SCAN+rVV10 and rev-vdW-DF2 are relaxed on their own lattices. The screened hybrid, whose exact exchange follows the sheet's screening, is a single point on HSE06's structure. X_Y is X on a site of Y, v a vacancy, ad an adatom and i an interstitial. The levels missed their lab check, by about 15% of the gap against 12 that were measured on substrates, and ordered those no better than chance. HSE06's type of doping was right in 24 of 26 cases. No formation energy was checked against a measurement."], "members": [{"member": "-2%", "HSE06": 1.46, "r²SCAN+rVV10": 1.04, "rev-vdW-DF2": 0.97}, {"member": "0%", "HSE06": 1.49, "r²SCAN+rVV10": 1.1, "rev-vdW-DF2": 1.1}, {"member": "+2%", "note": "The defect overlaps its images, so this value depends on the cell's size. In r²SCAN+rVV10 it moves by +0.18 eV from Γ to the zone's boundary. In r²SCAN+rVV10 and rev-vdW-DF2 a carrier spreads over the cell, unlike in HSE06. At the charge 0, r²SCAN+rVV10 has another shape or spin than HSE06, and rev-vdW-DF2 starts from that.", "HSE06": 1.46, "r²SCAN+rVV10": 1.02, "rev-vdW-DF2": 1.02}, {"member": "+4%", "note": "A carrier spreads over the cell, so this value depends on the cell's size. In r²SCAN+rVV10 it moves by +0.24 eV from Γ to the zone's boundary.", "HSE06": 1.32, "r²SCAN+rVV10": 0.86, "rev-vdW-DF2": 0.87}], "agreement": {"margin": 0.1, "all methods": {"on_each_member's_sign": {"agree": 4, "disagree": 0}, "on_each_pair's_order": {"agree": 2, "disagree": 0, "too_close_to_tell": 4}}, "r²SCAN+rVV10 against HSE06": {"on_each_member's_sign": {"agree": 4, "disagree": 0}, "on_each_pair's_order": {"agree": 3, "disagree": 0, "too_close_to_tell": 3}, "mean_difference": -0.427, "mean_absolute_difference_as_percent_of_the_mean_size": 29.8, "mean_absolute_difference_in_changes_between_members_as_percent_of_their_mean_size": null}, "rev-vdW-DF2 against HSE06": {"on_each_member's_sign": {"agree": 4, "disagree": 0}, "on_each_pair's_order": {"agree": 2, "disagree": 0, "too_close_to_tell": 4}, "mean_difference": -0.443, "mean_absolute_difference_as_percent_of_the_mean_size": 30.9, "mean_absolute_difference_in_changes_between_members_as_percent_of_their_mean_size": null}}}, {"quantity": "the (+1/0) level, in eV above the middle of each method's own gap", "methods_and_checks": ["Plane-wave DFT, of single defects or pairs in free-standing monolayers, in cells of 72 to 252 sites at Γ, with no spin–orbit coupling. Each charge's lowest shape and spin was searched for, and charged cells are corrected to a lone defect. HSE06, r²SCAN+rVV10 and rev-vdW-DF2 are relaxed on their own lattices. The screened hybrid, whose exact exchange follows the sheet's screening, is a single point on HSE06's structure. X_Y is X on a site of Y, v a vacancy, ad an adatom and i an interstitial. The levels missed their lab check, by about 15% of the gap against 12 that were measured on substrates, and ordered those no better than chance. HSE06's type of doping was right in 24 of 26 cases. No formation energy was checked against a measurement."], "members": [{"member": "-2%", "note": "HSE06's gap is 2.15 eV.", "HSE06": 0.33, "screened hybrid": 0.32, "r²SCAN+rVV10": 0.31, "rev-vdW-DF2": 0.26}, {"member": "0%", "note": "HSE06's gap is 2.08 eV.", "HSE06": 0.3, "screened hybrid": 0.31, "r²SCAN+rVV10": 0.31, "rev-vdW-DF2": 0.29}, {"member": "+2%", "note": "HSE06's gap is 1.79 eV. The defect overlaps its images, so this value depends on the cell's size. In r²SCAN+rVV10 it moves by +0.18 eV from Γ to the zone's boundary. In r²SCAN+rVV10, rev-vdW-DF2 and r²SCAN+rVV10 with spin–orbit coupling a carrier spreads over the cell, unlike in HSE06. At the charge 0, r²SCAN+rVV10 has another shape or spin than HSE06, and rev-vdW-DF2 starts from that.", "HSE06": 0.37, "screened hybrid": 0.38, "r²SCAN+rVV10": 0.3, "rev-vdW-DF2": 0.29}, {"member": "+4%", "note": "HSE06's gap is 1.49 eV. A carrier spreads over the cell, so this is a shallow, band-like level whose depth is mostly set by the cell's size, above all in the screened hybrid. In r²SCAN+rVV10 it moves by +0.24 eV from Γ to the zone's boundary.", "HSE06": 0.28, "screened hybrid": 0.27, "r²SCAN+rVV10": 0.15, "rev-vdW-DF2": 0.17}], "agreement": {"margin": 0.1, "all methods": {"on_each_member's_sign": {"agree": 4, "disagree": 0}, "on_each_pair's_order": {"agree": 0, "disagree": 0, "too_close_to_tell": 6}}, "screened hybrid against HSE06": {"on_each_member's_sign": {"agree": 4, "disagree": 0}, "on_each_pair's_order": {"agree": 0, "disagree": 0, "too_close_to_tell": 6}, "mean_difference": 0.0, "mean_absolute_difference_as_percent_of_the_mean_size": 3.1, "mean_absolute_difference_in_changes_between_members_as_percent_of_their_mean_size": null}, "r²SCAN+rVV10 against HSE06": {"on_each_member's_sign": {"agree": 4, "disagree": 0}, "on_each_pair's_order": {"agree": 0, "disagree": 0, "too_close_to_tell": 6}, "mean_difference": -0.0525, "mean_absolute_difference_as_percent_of_the_mean_size": 18.0, "mean_absolute_difference_in_changes_between_members_as_percent_of_their_mean_size": null}, "rev-vdW-DF2 against HSE06": {"on_each_member's_sign": {"agree": 4, "disagree": 0}, "on_each_pair's_order": {"agree": 0, "disagree": 0, "too_close_to_tell": 6}, "mean_difference": -0.0675, "mean_absolute_difference_as_percent_of_the_mean_size": 21.1, "mean_absolute_difference_in_changes_between_members_as_percent_of_their_mean_size": null}}}, {"quantity": "the (0/-1) level, in eV above the middle of each method's own gap", "methods_and_checks": ["Plane-wave DFT, of single defects or pairs in free-standing monolayers, in cells of 72 to 252 sites at Γ, with no spin–orbit coupling. Each charge's lowest shape and spin was searched for, and charged cells are corrected to a lone defect. HSE06, r²SCAN+rVV10 and rev-vdW-DF2 are relaxed on their own lattices. The screened hybrid, whose exact exchange follows the sheet's screening, is a single point on HSE06's structure. X_Y is X on a site of Y, v a vacancy, ad an adatom and i an interstitial. The levels missed their lab check, by about 15% of the gap against 12 that were measured on substrates, and ordered those no better than chance. HSE06's type of doping was right in 24 of 26 cases. No formation energy was checked against a measurement."], "members": [{"member": "-2%", "note": "HSE06's gap is 2.15 eV.", "HSE06": 0.89, "screened hybrid": 0.82, "r²SCAN+rVV10": 0.75, "rev-vdW-DF2": 0.7}, {"member": "0%", "note": "HSE06's gap is 2.08 eV.", "HSE06": 1.06, "screened hybrid": 0.99, "r²SCAN+rVV10": 0.91, "rev-vdW-DF2": 0.72}, {"member": "+2%", "note": "No such level was found in or near the gap."}, {"member": "+4%", "note": "No such level was found in or near the gap."}], "agreement": {"margin": 0.1, "all methods": {"on_each_member's_sign": {"agree": 2, "disagree": 0}, "on_each_pair's_order": {"agree": 0, "disagree": 0, "too_close_to_tell": 1}}, "screened hybrid against HSE06": {"on_each_member's_sign": {"agree": 2, "disagree": 0}, "on_each_pair's_order": {"agree": 1, "disagree": 0}, "mean_difference": -0.07, "mean_absolute_difference_as_percent_of_the_mean_size": 7.2, "mean_absolute_difference_in_changes_between_members_as_percent_of_their_mean_size": 0.0}, "r²SCAN+rVV10 against HSE06": {"on_each_member's_sign": {"agree": 2, "disagree": 0}, "on_each_pair's_order": {"agree": 1, "disagree": 0}, "mean_difference": -0.145, "mean_absolute_difference_as_percent_of_the_mean_size": 14.9, "mean_absolute_difference_in_changes_between_members_as_percent_of_their_mean_size": 5.9}, "rev-vdW-DF2 against HSE06": {"on_each_member's_sign": {"agree": 2, "disagree": 0}, "on_each_pair's_order": {"agree": 0, "disagree": 0, "too_close_to_tell": 1}, "mean_difference": -0.265, "mean_absolute_difference_as_percent_of_the_mean_size": 27.2, "mean_absolute_difference_in_changes_between_members_as_percent_of_their_mean_size": 88.2}}}]}